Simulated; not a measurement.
{"property": "migration barrier of a dopant or an impurity", "host": "ZnTe", "host_structure": "zinc-blende", "guest": "Ti", "defect": "interstitial Ti", "charge": 1, "unpaired_electrons": 3, "choice_of_charge": "A rough first look in r²SCAN tried the charges +4, +3, +2, +1 and 0, and set aside 0, for which it had no lowest form that held its carriers. This one was taken as the lowest of the rest over part of the gap. It needn't be the stable one at a given Fermi level.", "definition": "The highest point of the lowest path that was found on which the guest can travel without end in at least one direction, counted from the defect's lowest form (a form is a relaxed local minimum), at a fixed charge and spin. As for diffusion in equilibrium, the path needn't pass through that form, though a guest that starts there has to get out of it first. The guest may take a host atom's site while that atom stays beside it (within 3.3 Å for the lowest form, unless the path has a lower one, and about 4.7 Å on the way, or 0.3 Å more in the larger cell). It leaves out the energy to form the defect, and any trapping at others.", "method": "Plane-wave PAW DFT in our DFT code, on the host's r²SCAN lattice, with the supercell fixed and all atoms free. Forms were relaxed from many starts and joined by climbing-image elastic bands, in r²SCAN at 420 eV, in 64 sites with 2×2×2 k-points. The search then went on from its low forms and hops in 128 sites with one mean-value k-point. In all it took 99 relaxations and 44 bands in r²SCAN. r²SCAN's barrier is from single points on the deciding structures, at 520 eV with 2×2×2 k-points. HSE06's adds to each of those the change from r²SCAN to HSE06 in the 64-site cell, where both relaxed the forms and the bands. HSE06 had no search of its own. The number of unpaired electrons was held, and a path on which it changes could be lower. A charged cell has a uniform background, and no correction, which would nearly cancel in a barrier. There is no zero-point, thermal, spin–orbit or added dispersion term.", "known_errors": "Against measured barriers of interstitials, r²SCAN missed 13 in covalent semiconductors, mostly silicon, by 0.11 eV on average (at worst 0.75 too low); 5 of H, Li and He in TiO₂, SnO₂ and In₂O₃ by 0.42 eV on average (at worst 1.15 too low); and 10 loosely measured ones, most in nitrides, by 0.43 eV on average (at worst 1.15 too low). HSE06 did about as well. None was of a halogen or in HfO₂, ZrO₂ or Al₂O₃, and a measured barrier can include trapping or be along a harder direction. The search can miss a lower form or path. A second one, with other random starts and twice the effort, moved 3 of 97 barriers by over 0.1 eV. VASP, on the same structures, came within 0.02 eV of 18 r²SCAN barriers of closed-shell defects in hosts with a gap, on average, and 0.11 at worst.", "migration_barrier_eV": {"r2SCAN": 1.41, "HSE06": 1.48}, "r2SCAN_barrier_is_for_travel": "in all three dimensions", "directions": {"about": "These are r²SCAN's as relaxed, and those by extent count from form A. Directions and planes are in the conventional cell, and stand for their equivalents, which together may span more dimensions than one path does. All but the lowest had a lighter search, and so are upper bounds.", "r2SCAN_barriers_by_extent_of_travel_eV": {"in all three dimensions": 1.41}}, "path": {"about": "Structures and energies here are r²SCAN's as relaxed, before the final single points, and energies count from form A. A letter stands for all of a form's copies by symmetry, and a hop may be taken either way. Up to five of the lowest forms are listed, with those on the path. Other atoms than those named may lie well off their sites.", "forms": {"A": {"r2SCAN_energy_eV": 0.0, "is": "Ti between the sites. Nearest to the guest are 4 Zn at 2.78 to 2.79 Å and 6 Te at 3.07 Å."}, "B": {"r2SCAN_energy_eV": 0.98, "is": "Ti on a site of Zn, with a displaced Zn atom 2.8 Å from it. Nearest to the guest are 1 Zn at 2.75 Å and 4 Te at 2.76 to 2.77 Å."}, "C": {"r2SCAN_energy_eV": 1.05, "is": "Ti between the sites. Nearest to the guest are 4 Te at 2.76 to 2.91 Å, 3 Zn at 2.87 to 2.88 Å and 3 Zn at 3.36 to 3.37 Å."}, "D": {"r2SCAN_energy_eV": 1.34, "is": "Ti on a site of Zn, with a displaced Zn atom 2.9 Å from it. Nearest to the guest are 4 Te at 2.75 to 2.80 Å and 1 Zn at 2.94 Å."}}, "hops": [{"hop": 1, "between": ["A", "C"], "largest_moves": "Ti by 2.3 Å", "r2SCAN_energies_along_it_eV": [0.0, 0.59, 1.41, 1.3, 1.1, 1.05], "is_the_highest": true, "its_moments_or_occupations_change_on_the_way": true}, {"hop": 2, "between": ["C", "C"], "largest_moves": "Ti by 0.5 Å", "r2SCAN_energies_along_it_eV": [1.05, 1.06, 1.08, 1.06, 1.05]}], "a_sequence_of_hops_that_repeats": [1, 2, 1], "at_the_highest_saddle": "Nearest to the guest are 3 Zn at 2.71 to 2.74 Å and 3 Te at 2.74 to 2.75 Å."}, "other_spins_with_energies_over_this_lowest_form": [{"unpaired_electrons": 1, "lowest_form_eV": {"r2SCAN_in_the_smaller_cell": 0.53}, "top_of_its_path_eV": {"r2SCAN_in_the_smaller_cell": 1.63}}], "r2SCAN_as_relaxed_by_sites_in_the_supercell_eV": {"64": 1.41, "128": 1.41, "64, for the larger cell's form and saddle": 1.41}, "structures": {"about": "The cells are the host's r²SCAN ones. The atoms are those within 4.5 Å of the guest, in Å from it, as r²SCAN relaxed them. The saddle needn't lie beside the lowest form.", "space_group": "F-43m (216)", "conventional_cell_ang": [[6.114, 0.0, 0.0], [0.0, 6.114, 0.0], [0.0, 0.0, 6.114]], "supercell_ang": [[0.0, 12.227, 12.227], [12.227, 0.0, 12.227], [12.227, 12.227, 0.0]], "lowest_form": ["Ti 0.00 0.00 0.00", "Zn 1.61 -1.61 1.61", "Zn 1.61 1.61 -1.61", "Zn -1.61 -1.61 -1.61", "Zn -1.61 1.61 1.61", "Te 0.00 3.07 0.00", "Te 3.07 0.00 0.00", "Te 0.00 0.00 -3.07", "Te 0.00 -3.07 0.00", "Te 0.00 0.00 3.07", "Te -3.07 0.00 0.00"], "highest_saddle": ["Ti 0.00 0.00 0.00", "Zn -0.83 -2.44 -0.83", "Zn -0.83 0.84 2.44", "Te 0.81 -0.77 -2.50", "Te 0.81 2.50 0.77", "Zn 2.47 0.84 -0.84", "Te -2.51 -0.79 0.79", "Zn 2.27 -2.26 2.26", "Te 0.76 -3.83 0.75", "Te 0.76 -0.75 3.83", "Te -2.29 2.30 -2.30", "Te 3.84 -0.75 0.75", "Zn -3.90 0.81 -0.81", "Zn -0.80 3.91 -0.82", "Zn -0.80 0.82 -3.91"]}, "warnings_in_any_run_including_those_set_aside": {"cutoff_below_recommended": "The cutoff of 420 eV is below the recommended 500 eV.", "changed_orbitals": "An atom's p, d or f electrons moved to other orbitals or atoms between two SCF runs.", "neb_electronic_states": "The barrier may be based on energies from two different electronic states.", "neb_end_point": "The last end point is roughly 0.005 eV above its minimum, with a residual force of 0.0442 eV/Å, so the barrier from this end point is underestimated."}, "run_times": ["a first look at one charge, with several r²SCAN relaxations side by side, in our DFT code (65 atoms): 3,247 s on 16 vCPUs (AMD EPYC).", "a stretch of the search, which is many r²SCAN relaxations and elastic bands, in our DFT code, 11 runs (65 to 129 atoms): 524 to 9,947 s each on 32 vCPUs (AMD EPYC, Intel Xeon).", "r²SCAN single point, in our DFT code, 6 runs (65 atoms): 114 to 348 s each on 16 vCPUs (AMD EPYC, Intel Xeon).", "r²SCAN single point, at the higher cutoff and on the finer mesh, in our DFT code, 2 runs (129 atoms): 561 to 1,347 s each on 16 vCPUs (AMD EPYC).", "relaxations in r²SCAN and then in HSE06, in our DFT code (65 atoms): 1,105 s on 16 vCPUs (AMD EPYC).", "elastic bands in r²SCAN and then in HSE06, with their ends' relaxations, in our DFT code, 2 runs (65 atoms): 1,765 to 3,478 s each on 32 vCPUs (AMD EPYC, Intel Xeon).", "HSE06 single point, in our DFT code (65 atoms): 490 s on 16 vCPUs (AMD EPYC).", "HSE06 single point, in our DFT code (65 atoms): 925 s on 32 vCPUs (AMD EPYC)."]}